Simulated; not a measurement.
{"formula": "Sc6RuPd", "space_group": "I4/mmm", "property": "a calculation that gave no result", "of": {"calculation": "magnetocrystalline anisotropy", "settings": {"functional": "r2SCAN", "self-consistent": false}}, "method": {"name": "magnetocrystalline anisotropy, for the crystal as relaxed in r²SCAN", "program": "dft"}, "notes": ["The remaining notes are on the crystal's structure and ground state.", "r²SCAN can give a metal moments that are too large, or that the real one lacks, and can choose the wrong order."], "structure": {"cell": {"a": 4.663, "c": 15.563}, "sites": [["Sc", "4e", 0, 0, 0.2465], ["Sc", "8g", 0, 0.5, 0.0999], ["Ru", "2a", 0, 0, 0], ["Pd", "2b", 0, 0, 0.5]], "relaxed_in": "r²SCAN", "starting_structure": "a calculated one from the Alexandria database"}, "ground_state": {"method": "r²SCAN", "program": "dft", "energy_above_hull_meV_per_atom": 74, "magnetic_order": "ferromagnetic"}, "notes_on_the_results": {"notes": ["The anisotropy is not settled, since the spins' response to spin–orbit coupling could not be solved."]}, "run_times": {"this_calculation": ["r²SCAN single point with force-theorem magnetic anisotropy, stopped by an error (8 atoms, 243 k-points, spin-polarised): 34 s on 16 vCPUs (Intel Xeon)."]}}